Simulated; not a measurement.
{"formula": "CsRbGeCl4", "space_group": "I4mm", "property": "refractive index and optical absorption", "method": {"name": "r²SCAN+rVV10 by independent particles, moved to HSE06's gap, without excitons, local fields, phonons or spin–orbit coupling", "program": "dft", "known_error": "In our tests on 54 crystals with direct gaps over 1.2 eV, it missed the refractive index measured below the gap by 3% on average, while Abbe numbers were about a quarter too high, and absorption near the edge was often only half the measured."}, "notes": ["The onsets share the error of HSE06's gap. In our tests on 31 oxides and halides of Zn, Cd, Ga, In, Ge, Sn or Sb, HSE06's gap was nearly always narrower than the measured one, by 0.55 eV on average.", "Coordinates of k are in the reciprocal axes of the conventional cell.", "The remaining notes are on the crystal's structure and ground state.", "The gap of a halide in r²SCAN+rVV10 is typically 25 to 35% too narrow, by our tests."], "structure": {"cell": {"a": 5.189, "c": 16.702}, "sites": [["Cs", "2a", 0, 0, 0], ["Rb", "2a", 0, 0, 0.2825], ["Ge", "2a", 0, 0, 0.6456], ["Cl", "2a", 0, 0, 0.4762], ["Cl", "2a", 0, 0, 0.797], ["Cl", "4b", 0, 0.5, 0.1483]], "relaxed_in": "r²SCAN+rVV10", "starting_structure": "a calculated one from the Alexandria database"}, "values": {"refractive_index_at_long_wavelengths": 1.98, "electronic_permittivity": 3.94, "refractive_index_at_589_nm": 2.39, "refractive_index_at_589_nm_by_polarisation": {"across c": 2.61, "along c": 1.89}, "birefringence_at_long_wavelengths": 0.227, "birefringence_at_589_nm": 0.723, "abbe_number": null, "onset_of_direct_absorption_at_1_per_μm_eV": 2.15, "onset_above_band_gap_eV": 0.0, "onset_of_direct_absorption_at_10_per_μm_eV": 2.24, "direct_absorption_at_589_nm_per_μm": 0, "efficiency_of_an_ideal_solar_cell_0.5_μm_thick_by_direct_absorption_percent": 19.5}, "ground_state": {"method": "r²SCAN+rVV10", "program": "dft", "energy_above_hull_meV_per_atom": 32, "magnetic_order": "none"}, "notes_on_the_results": {"notes": ["Every transition is moved up by 0.48 eV, which makes the least direct gap 2.15 eV, as in HSE06. That is also its band gap.", "The transition across r²SCAN+rVV10's least direct gap, at the zone-boundary point k = (0.5, 0.5, 0), is allowed: its Kane energy 2|p|²/m is 3.99 eV, as a mean over polarisations (6.0 across c and 0.00 along c). Another strong transition lies only 0.08 eV higher, and isn't counted.", "Some polarisation reaches 1 per μm at 2.15 eV, and at 3.62 eV all of them do, a spread of 1.47 eV. By axis, it is first reached at 2.15 eV across c and 3.62 eV along c.", "Up to 9 eV, the mean ε₂, smoothed by 0.1 eV, has 5 peaks, of which the lowest in energy and the most prominent are 2.0 at 2.4 eV, 3.2 at 3.9 eV, 3.2 at 6.1 eV and 2.9 at 6.8 eV.", "The mean index doesn't rise from 656 nm to 486, where it is 2.19 and 2.13, so it has no Abbe number.", "Sunlight (AM1.5G) offers 11.5 mA/cm² above the band gap of 2.15 eV, of which a film 500 nm thick on a mirror, with no reflection at its front, absorbs 11.5. With only the radiative loss of a perfect absorber with that gap, a film's efficiency would be 19.5%."]}, "run_times": {"this_property": ["HSE06 single point with band energies (7 atoms, 75 k-points, bands at 2 k-points): 10 s on 16 vCPUs (AMD EPYC).", "r²SCAN+rVV10 single point with independent-particle optics (7 atoms, 72 k-points, 70 bands, k·p interpolation between the k-points): 24 s on 4 vCPUs (Intel Xeon).", "r²SCAN+rVV10 single point with independent-particle optics (7 atoms, 72 k-points, 1 k-point for the optics, 15 empty bands): 22 s on 4 vCPUs (Intel Xeon).", "Together these used 5.7 vCPU-minutes."]}}